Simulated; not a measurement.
{"formula": "CaY5Ag4", "space_group": "P4/mmm", "property": "plasma frequency and Fermi velocity", "method": {"name": "r²SCAN", "program": "The DFT code and BoltzTraP2 26.3.1", "known_error": "In our tests on 28 metals, its plasma frequencies missed the measured ones by 13% in the median and were mostly too high, most of all in the magnets Fe and FeSn, at 1.7 and 2.6 times the measured."}, "notes": ["BoltzTraP2 interpolated the bands from 1330 irreducible k-points. The sums over the Fermi surface are at 300 K, without spin–orbit coupling. The plasma frequency is Drude's, unscreened. All electrons are taken to have one mean free path λ, which isn't calculated. Correlations that make electrons heavier are left out."], "values": {"plasma_frequency_eV": 3.33, "rms_fermi_velocity_1e5_m_per_s": 3.98, "resistivity_times_mean_free_path_1e-16_ohm_m2": 19.4, "lowest_plasma_frequency_eV": 2.07, "highest_plasma_frequency_eV": 3.81, "resistivity_times_mean_free_path_along_best_axis_1e-16_ohm_m2": 15.1, "resistivity_times_mean_free_path_along_worst_axis_1e-16_ohm_m2": 45.4}, "structure": {"cell": {"a": 3.632, "c": 20.246}, "sites": [["Ca", "1a", 0, 0, 0], ["Y", "1d", 0.5, 0.5, 0.5], ["Y", "2h", 0.5, 0.5, 0.1449], ["Y", "2h", 0.5, 0.5, 0.3211], ["Ag", "2g", 0, 0, 0.2301], ["Ag", "2g", 0, 0, 0.4112]], "relaxed_in": "r²SCAN", "starting_structure": "a calculated one from the Alexandria database"}, "ground_state": {"method": "r²SCAN", "program": "dft", "energy_above_hull_meV_per_atom": 41, "magnetic_order": "none"}, "notes_on_the_results": {"notes": ["The plasma frequency is 3.81 eV in the ab plane and 2.07 along c, with a root mean square of 3.33. On their own k-mesh, these sums have 0.72 states per eV and atom at the Fermi level.", "The resistivity times λ is 15.1 × 10⁻¹⁶ Ω m² in the ab plane and 45.4 along c, with a harmonic mean of 19.4."]}, "run_times": {"this_property": ["r²SCAN single point with band energies (10 atoms, 162 k-points, bands at 45 k-points): 20 s on 4 vCPUs (AMD EPYC).", "r²SCAN single point with band energies, 9 runs (10 atoms, 162 k-points): from 13 s (bands at 100 k-points) to 33 s (bands at 320 k-points) on 16 vCPUs (AMD EPYC), summing to 3.6 min.", "BoltzTraP2, band interpolation and Boltzmann transport, 5 runs (10 atoms, 9 bands): from 6 s (45 irreducible k-points) to 18 s (1,330 irreducible k-points) on 4 vCPUs (AMD EPYC), summing to 43 s.", "Together these used 62 vCPU-minutes."]}}